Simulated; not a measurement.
{"formula": "BaW2TeO9", "space_group": "P2_1", "property": "surface energy and band edges", "of": {"face": "(1 0 0)", "termination": "Te, with half a plane of O at 0.41 Å, O at 0.62 Å, half a plane of O at 0.90 Å and 2 O at 1.84 Å beneath it as cut"}, "method": {"name": "r²SCAN on a slab", "program": "dft"}, "notes": ["The cut isn't flat, but goes round some atoms.", "The cut breaks 12.0 Ba–O (2.81 to 3.22 Å), 3.0 Te–O (1.88 Å) and 3.0 W–O (2.21 Å) bonds per nm², for the two new faces together.", "The slab is bare and stoichiometric. A learned potential (PET-OMat) chose its cut and starting positions, from which r²SCAN relaxed it, with its middle held.", "The values leave out spin–orbit coupling.", "The remaining notes are on the crystal's structure and ground state.", "A real form can lie above another if it is made at high pressure or temperature. DFT can also misrank two forms, as r²SCAN puts rutile above anatase, and hcp Co above bcc.", "In a wide-gap oxide of Ti, V, Nb, Ta, Mo or W, the gap in r²SCAN is typically 0 to 15% below the measured edge of absorption, by our tests."], "caution": "Some of these results are doubtful; see the notes after them.", "structure": {"cell": {"a": 5.518, "b": 7.471, "c": 8.914, "beta": 90.38}, "sites": [["Ba", "2a", 0.2339, 0, 0.4372], ["W", "2a", 0.2797, 0.5201, 0.2638], ["W", "2a", 0.2777, 0.6985, 0.8243], ["Te", "2a", 0.1231, 0.2588, 0.9134], ["O", "2a", 0.0117, 0.144, 0.7037], ["O", "2a", 0.0399, 0.4813, 0.8289], ["O", "2a", 0.0494, 0.3413, 0.1254], ["O", "2a", 0.2074, 0.6779, 0.0564], ["O", "2a", 0.2123, 0.7195, 0.6314], ["O", "2a", 0.2692, 0.3719, 0.416], ["O", "2a", 0.4668, 0.9047, 0.8562], ["O", "2a", 0.4826, 0.0463, 0.1712], ["O", "2a", 0.478, 0.6844, 0.3334]], "relaxed_in": "r²SCAN", "starting_structure": "a measured one from the Crystallography Open Database", "slab": {"atoms": 52, "thickness_A": 11.0, "surface_cell": {"a": 7.47, "b": 8.91, "gamma": 90.0}}}, "values": {"surface_energy_J_per_m2": null, "ionisation_energy_eV": null, "electron_affinity_eV": null}, "ground_state": {"method": "r²SCAN", "program": "dft", "energy_above_hull_meV_per_atom": 8, "magnetic_order": "none"}, "notes_on_the_results": {"notes": ["More than 3.5 Å below the face, neighbouring atoms move 1.4 Å against each other as the slab relaxes, so it may no longer be a piece of this crystal. So its figures are unreliable, and none is given as a value.", "The remaining notes are on the crystal's structure and ground state.", "The crystal lies 8 meV per atom above another structure of this formula, in space group Pnma."], "on_the_method": {"known_error": "None applies, since it gives no value."}}, "run_times": {"this_property": ["The learned potential PET-OMat, first guess at the structure, which DFT may not use (26 atoms): 11 s on 4 vCPUs (AMD EPYC).", "The learned potential PET-OMat, screening and relaxations of candidate slabs, 4 runs: from 3.4 min (at most 200 atoms, 1 face) to 14 min (at most 128 atoms, 13 faces) on 16 vCPUs, summing to 25 min.", "r²SCAN relaxation in a fixed cell, 8 runs (cell with vacuum): from 26 s (52 atoms, 9 k-points, 7 steps) to 2.2 min (130 atoms, 6 k-points, 9 steps) on 16 vCPUs (AMD EPYC), summing to 7.7 min.", "r²SCAN single point, 8 runs (cell with vacuum): from 19 s (52 atoms, 9 k-points) to 64 s (130 atoms, 6 k-points) on 16 vCPUs (AMD EPYC), summing to 4.2 min.", "r²SCAN single point, 5 runs: from 22 s (26 atoms, 36 k-points) to 47 s (52 atoms, 6 k-points, cell with vacuum) on 4 vCPUs (AMD EPYC), summing to 2.8 min.", "r²SCAN single point with band energies, 3 runs (cell with vacuum): from 92 s (78 atoms, 12 k-points, bands at 22 k-points) to 3.2 min (130 atoms, 6 k-points, bands at 14 k-points) on 16 vCPUs (AMD EPYC), summing to 6.4 min.", "r²SCAN single point with band energies, 2 runs (26 atoms, bands at 1 k-point): 16 s (16 k-points) and 17 s (24 k-points) on 4 vCPUs (AMD EPYC).", "HSE06 single point with band energies (26 atoms, 16 k-points, bands at 5 k-points): 48 s on 16 vCPUs (AMD EPYC).", "HSE06 single point, 2 runs (52 atoms, 6 k-points, cell with vacuum): 78 to 98 s each on 16 vCPUs (AMD EPYC).", "Together these used 13 vCPU-hours.", "These runs were for 5 cuts of its faces together."]}}